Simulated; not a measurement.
{"formula": "La5Si3", "space_group": "I4/mcm", "property": "vacancy", "of": {"defect": "Si vacancy", "site": ["Si", "8h", 0.3887, 0.8887, 0], "charge": 0}, "method": {"name": "r²SCAN supercell, relaxed in a fixed cell", "program": "dft", "known_error": "In 25 pure metals the vacancy's energy was 0.3 eV from the measured one on average and up to 1.1 eV off; no alloy or metallic compound was checked, and of magnetic compounds only two oxides, whose O vacancies were 0.3 and 0.9 eV too high."}, "notes": ["It is in a ferromagnetic supercell of 64 atoms that repeats every 11.4 Å.", "In the compound the chemical potential of Si is at most its element's, and wherever it is lower, the vacancy costs less by as much.", "An element's sites are numbered in the order in which the structure lists them.", "The remaining notes are on the crystal's structure and ground state.", "r²SCAN can give a metal moments that are too large, or that the real one lacks, and can choose the wrong order."], "caution": "The crystal's structure or ground state is in some doubt; see the notes after the results.", "structure": {"cell": {"a": 8.035, "c": 14.037}, "sites": [["La", "4c", 0, 0, 0], ["La", "16l", 0.1789, 0.6789, 0.1471], ["Si", "4a", 0, 0, 0.25], ["Si", "8h", 0.3887, 0.8887, 0]], "relaxed_in": "r²SCAN", "starting_structure": "a measured one from the Crystallography Open Database"}, "values": {"formation_energy_with_its_atom_put_in_its_element_eV": 2.62, "the_same_with_no_atom_moved_eV": 2.75, "element_as": "Si (space group Fd-3m)", "change_of_net_moment_muB": -0.5}, "ground_state": {"method": "r²SCAN", "program": "dft", "energy_above_hull_meV_per_atom": 0, "magnetic_order": "ferromagnetic"}, "notes_on_the_results": {"notes": ["Of the sites that DFT relaxed, the cheapest is Si2.", "Relaxing moves the nearest atom, Si, by 0.14 Å outwards.", "A learned potential (PET-OMat) gave DFT its first guesses. It finds the crystal itself ready to distort, which may be its own error, so it didn't look for other minima, and one may be lower. Also relaxed: Si1, 0.08 eV higher (its largest move is La's 0.40 Å and its shortest new contact is La–Si at 3.10 Å).", "The remaining notes are on the crystal's structure and ground state.", "Learned potentials relaxed some other structures of this formula and put them higher, and DFT didn't calculate them, so one may still be lower."]}, "run_times": {"this_property": ["The learned potential PET-OMat, relaxations of a supercell with a vacancy (63 atoms, 2 defect positions): 76 s on 16 vCPUs (AMD EPYC).", "r²SCAN relaxation in a fixed cell, 6 runs (8 k-points, spin-polarised): from 1.9 min (64 atoms, 4 steps) to 3.2 min (63 atoms, 8 steps) on 16 vCPUs (AMD EPYC), summing to 15 min.", "r²SCAN single point (16 atoms, 400 k-points, spin-polarised): 5 s on one H100 GPU.", "r²SCAN single point (16 atoms, 32 k-points, spin-polarised): 67 s on 4 vCPUs (Intel Xeon Platinum 8259CL).", "r²SCAN single point, 4 runs (63 atoms, spin-polarised): from 82 s (8 k-points) to 16 min (100 k-points) on 16 vCPUs (AMD EPYC), summing to 30 min.", "Together these used 12 vCPU-hours and 5 s of an H100.", "Its runs, timed or not, include those on the perfect crystal, but not any shared ones behind its element's energy."]}}